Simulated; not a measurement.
{"formula": "Hf2Ru3Ir3", "space_group": "Pmmm", "property": "plasma frequency and Fermi velocity", "method": {"name": "r²SCAN", "program": "The DFT code and BoltzTraP2 26.3.1", "known_error": "In our tests on 28 metals, its plasma frequencies missed the measured ones by 13% in the median and were mostly too high, most of all in the magnets Fe and FeSn, at 1.7 and 2.6 times the measured."}, "notes": ["BoltzTraP2 interpolated the bands from 13824 irreducible k-points. The sums over the Fermi surface are at 300 K, without spin–orbit coupling. The plasma frequency is Drude's, unscreened. All electrons are taken to have one mean free path λ, which isn't calculated. Correlations that make electrons heavier are left out."], "structure": {"cell": {"a": 3.925, "b": 3.926, "c": 7.899}, "sites": [["Hf", "2q", 0, 0, 0.2505], ["Ru", "1b", 0.5, 0, 0], ["Ru", "1e", 0, 0.5, 0], ["Ru", "1g", 0, 0.5, 0.5], ["Ir", "1d", 0.5, 0, 0.5], ["Ir", "2t", 0.5, 0.5, 0.2497]], "relaxed_in": "r²SCAN", "starting_structure": "a calculated one from the Alexandria database"}, "values": {"plasma_frequency_eV": 5.98, "rms_fermi_velocity_1e5_m_per_s": 4.51, "resistivity_times_mean_free_path_1e-16_ohm_m2": 6.93, "lowest_plasma_frequency_eV": 5.48, "highest_plasma_frequency_eV": 6.24, "resistivity_times_mean_free_path_along_best_axis_1e-16_ohm_m2": 6.27, "resistivity_times_mean_free_path_along_worst_axis_1e-16_ohm_m2": 8.35}, "ground_state": {"method": "r²SCAN", "program": "dft", "energy_above_hull_meV_per_atom": 103, "magnetic_order": "none"}, "notes_on_the_results": {"notes": ["The plasma frequency is 6.24 eV along a, 6.20 along b and 5.48 along c, with a root mean square of 5.98. On their own k-mesh, these sums have 1.03 states per eV and atom at the Fermi level.", "The resistivity times λ is 6.27 × 10⁻¹⁶ Ω m² along b, 6.50 along a and 8.35 along c, with a harmonic mean of 6.93."]}, "run_times": {"this_property": ["r²SCAN single point with band energies (8 atoms, 392 k-points, bands at 117 k-points): 29 s on 4 vCPUs (Intel Xeon).", "r²SCAN single point with band energies, 25 runs (8 atoms, 392 k-points): from 9 s (bands at 320 k-points) to 33 s (bands at 1,257 k-points) on 16 vCPUs, summing to 8.1 min.", "BoltzTraP2, band interpolation and Boltzmann transport, 4 runs (8 atoms): from 7 s (11 bands, 117 irreducible k-points) to 29 s (12 bands, 1,878 irreducible k-points) on 4 vCPUs (AMD EPYC), summing to 57 s.", "BoltzTraP2, band interpolation and Boltzmann transport, 2 runs (8 atoms, 12 bands): 91 s (5,184 irreducible k-points) and 11 min (13,824 irreducible k-points) on 32 vCPUs (Intel Xeon).", "Together these used 8.8 vCPU-hours."]}}